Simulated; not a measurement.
{"defect": "La in place of Si", "place": "1.8 Å into the amorphous SiO₂ from interface 2, Si₃N₄ under SiO₂", "stack": "SiO₂ on Si₃N₄", "series": ["an impurity on one Si site of amorphous SiO₂ (at atom Si153) in a stack of SiO₂ on Si₃N₄, by its element"], "model": "The clean cell has 264 atoms and is 11.3 × 11.3 Å in the plane. It repeats 14 Å of amorphous Si₃N₄ and 12 Å of amorphous SiO₂, with no vacuum. The two glasses are one small, fully bonded network, of about 2.8 g/cm³ in the nitride and 2.3 in the oxide. 7% of the nitride's atoms are H, which its band edges and permittivity leave out. The cell is one of 48 networks that were annealed by switching bonds under a model of springs, with 11 H atoms on chosen sorts of site. The learned potential PET-MAD relaxed the lowest, and r²SCAN chose among eight for a low energy, a clean gap and a usual density. The cell was aged until 47 anneals and pushes with PET-MAD proposed nothing that r²SCAN put 0.01 eV lower. r²SCAN then relaxed its atoms and its period. A real interface has many local structures, and this is only one.", "method": "Plane-wave PAW DFT in our DFT code, with waves that fade out about a cutoff of 510 eV and end at 561, the one k-point (¼, ¼, ¼) and 0.01 eV of Gaussian smearing. The meta-GGA r²SCAN and the screened hybrid HSE06 each relaxed all the atoms, at a fixed lattice. The learned potential PET-MAD, which knows no charge, relaxed 40 starts near this site and proposed 13 forms. Rough neutral single points, and then the relaxed states' orbitals, suggested which charges could be stable with the Fermi level between about -1.6 and 5.1 eV on HSE06's scale below. No charge past ±4 was tried, nor past ±2 in a cell that differs from the clean one only by an O atom or an added H. r²SCAN relaxed the likeliest forms, and some that were built by rule, with the charge 0 or −1. In each charge that it held, it also relaxed any new form among the lowest two that another learned potential found from those forms and 32 or more distortions. That search had two rounds, whose starts and forms are counted together, repeats included. The second had more and other distortions, and handed up to twice as many forms to r²SCAN. HSE06 relaxed the lowest of them and further starts, with the charge +1, 0 or −1. Each charge's lowest state was then solved again, in every functional, with a free spin and a search for lower electronic states. A charge counts only if it stays at the defect. Its periodic images are removed by this study's own solution of Komsa and Pasquarello's model, with a Gaussian charge and a fitted dipole between layers of calculated permittivity, lined up at the far atoms. As a check, HSE06 relaxed each state again in a cell of twice the area, without that search. A layer's band edges are calculated apart, in the same functional on a k-mesh, and lined up by the potential at its inner atoms. They are the bulk material's, and lack a thin layer's confinement, though a monolayer's are those of the lone sheet. A crystal's have r²SCAN's shift from spin–orbit coupling, which nothing else has, and a glass's lie in the tails of its bands. No energy has vibrations or temperature.", "known_errors": "Against 10 measured levels of dangling bonds at Si and SiC under SiO₂, HSE06 was 0.58 eV off on average (28% of the gap). That failed our check, as it did no better between like cases than predicting no change. On Si its +1/0 levels were on average 0.31 eV too low (28%), and its 0/−1 levels 0.13 eV too high (12%). On SiC those of a C adatom over a second-layer C, which may not be the measured centre, were 2.01 eV too high (62%). Against 46 measured levels of main-group defects in bulk crystals, placed in the middle of such stacks' channels, HSE06 gave a value for 43, and was 0.13 eV off on average (7% of the gap). That missed our marks, but beat predicting no change between like cases. Against 24 measured levels of transition metals placed likewise, HSE06 was 0.18 eV off on average (13% of the gap). That passed our check. Against 9 measured levels in insulators, which are less surely assigned, HSE06 gave a value for 7, and was 0.54 eV off on average (8% of the insulator's calculated gap), mostly too low. That missed our marks, but beat predicting no change between like cases. Against 36 measured valence offsets at insulators, HSE06 was 0.73 eV off on average (36% of their size), mostly too low. That missed our marks, but beat predicting no change between like cases. HSE06's isotropic hyperfine couplings were a median of 22% from 9 measured ones. That missed our marks, but beat predicting no change between like cases. This stack's HSE06 barrier for holes from amorphous Si₃N₄ into amorphous SiO₂, as a mean over its interfaces, is 0.28 eV (11%) under one laboratory's measurement. At the nitride's K centre (a dangling bond on Si with three N behind it), HSE06 had the neutral's spin on that Si, as measured, at 6 of 6 sites, and the measured negative U at 2 of 6 sites (with no value at 1). The mean of its two levels was 1.22 eV too low (27% of the gap). This is no independent check. A 4×4 k-mesh moved r²SCAN's formation energies of seven defects by up to 0.03 eV (about 1%) in a stack on Si that is 12 Å wide, and a Si vacancy's by 0.18 eV (about 5%) in one of 11 Å. The search for forms had one round unless the method says two, and it can miss a lower one, above all in a glass. After one round, a harder search put some charge over 0.1 eV lower in r²SCAN in 18 of 70 random defects, by 0.55 eV on average (19% of those formation energies) and up to 1.3. After two, a third round did so in 8 of 50 others, by 0.47 eV on average (23% of those formation energies) and up to 1.0. A state with fewer than two unpaired electrons had our DFT code's light search for lower electronic states, and its standard one lowered none of 180 such states. In 139 defects, VASP's r²SCAN levels on the same structures differed by 0.02 eV on average (0.8% of the first layer's HSE06 gap).", "notes": ["The defect may have further levels in its own layer's wider gap, since a charge whose orbital lies in the bands of amorphous Si₃N₄ can't be kept on it here."], "conventions": "Edges, levels and orbitals count from each functional's own valence edge of amorphous Si₃N₄, where that layer comes nearest to the defect. A formation energy has the Fermi level there, and exchanges atoms with double hcp La and Si. A solid element has its r²SCAN structure, a dense k-mesh, and no spin unless it's Cr, Mn, Fe, Co or Ni. A hybrid's energy for a metal is a doubtful zero, as the program often warned there of an unstable state, and its search lowered Co and Ni by 0.1 to 0.3 eV an atom. Atoms keep their numbers in the clean stack. The near atoms' places count from the defect's centre, with z across the layers. Each is at its periodic image nearest that, so a bond may cross the cell's edge. An IAO charge is an atom's charge in our DFT code's intrinsic atomic orbitals. A distortion includes any shift of whole layers against each other, which so small a cell can exaggerate.", "the_site_in_the_clean_stack_in_HSE06": {"atoms": [{"atom": "Si153", "bonds_angstrom": ["O 1.621", "O 1.631", "O 1.643", "N 1.709"], "bond_angles_degrees": [95.8, 98.7, 106.1, 113.4, 114.9, 128.6], "iao_charge": 1.75}]}, "band_edges_eV": {"HSE06": {"amorphous Si₃N₄": {"valence": 0.0, "conduction": 4.44}, "amorphous SiO₂": {"valence": -2.34, "conduction": 5.13}}, "HISS": {"amorphous Si₃N₄": {"valence": 0.0, "conduction": 5.27}, "amorphous SiO₂": {"valence": -2.55, "conduction": 5.99}}, "TASK": {"amorphous Si₃N₄": {"valence": 0.0, "conduction": 4.51}, "amorphous SiO₂": {"valence": -2.29, "conduction": 6.2}}, "r²SCAN": {"amorphous Si₃N₄": {"valence": 0.0, "conduction": 3.55}, "amorphous SiO₂": {"valence": -2.11, "conduction": 4.25}}}, "lowest held charges as the Fermi level rises through the gap of amorphous Si₃N₄": {"HSE06": ["0", "−1"], "HISS": ["0", "−1"], "TASK": ["−1"], "r²SCAN": ["−1"]}, "charge_transition_levels": [{"charges": "0/−1", "eV": {"HSE06": 0.41, "HISS": 0.87, "TASK": -0.18}, "against amorphous Si₃N₄": {"in the gap": ["HSE06", "HISS"], "under the valence edge": ["TASK"]}, "in_HSE06": {"both_charges_can_be_the_lowest": true, "mass_weighted_distortion_angstrom_root_u": 2.3, "from the edges of amorphous Si₃N₄, eV": {"over_valence": 0.41, "under_conduction": 4.03}, "from the edges of amorphous SiO₂, eV": {"over_valence": 2.75, "under_conduction": 4.72}, "at the fixed atoms of charge 0": {"vertical_level_eV": 1.44, "relaxation_energy_eV": 1.02}, "eV in a cell of twice the area": 0.39}}], "charge_states": [{"charge": "0", "formation_energy_eV": {"HSE06": 1.39, "HISS": 1.57}, "in_HSE06": {"net_spin_moment_mu_B": 1, "atoms": [{"atom": "La265", "bonds_angstrom": {"O192": 2.203, "O238": 2.209, "O231": 2.364, "N20": 2.482, "O204": 2.675, "O228": 2.751, "O240": 2.779}, "iao_charge": 1.19}, {"atom": "N20", "bonds_angstrom": {"Si177": 1.685, "Si179": 1.691, "La265": 2.482}, "bond_angles_degrees": [104.3, 111.5, 140.0], "iao_charge": -0.74, "iao_charge_in_the_clean_stack": -1.15}], "new_bonds_angstrom": {"N20–La265": 2.48, "Si187–O231": 1.95, "O192–La265": 2.2, "O204–La265": 2.68, "O228–La265": 2.75, "O231–La265": 2.36, "O238–La265": 2.21, "O240–La265": 2.78}, "largest_move_of_a_host_atom_angstrom": {"within 5 Å": 1.23, "beyond": 0.24}, "hirshfeld_spins": {"N20": 0.62}, "hyperfine_couplings_MHz": [{"atom": "N20", "isotope": "N-14", "isotropic": 24.3, "principal_values": [-11.5, -10.9, 95.4]}, {"atom": "Si177", "isotope": "Si-29", "isotropic": 29.5, "principal_values": [27.8, 29.8, 31.0]}, {"atom": "Si179", "isotope": "Si-29", "isotropic": 29.8, "principal_values": [28.6, 29.9, 30.9]}, {"atom": "O238", "isotope": "O-17", "isotropic": -6.1, "principal_values": [-29.8, 5.5, 5.9]}], "localised_orbitals": [{"eV": 0.99, "spin": "down", "filling": 0.0, "share_on_the_near_atoms": 0.73, "largest_shares": {"N20": 0.61}}], "included_correction_for_periodic_images_eV": 0.0, "near_atoms_angstrom": {"La265": [0.0, 0.0, 0.0], "O192": [1.07, -1.34, 1.39], "O238": [1.63, 1.45, 0.36], "O231": [-1.6, -1.74, 0.15], "N20": [-0.3, 1.08, 2.21], "O204": [1.86, -1.1, -1.57], "O228": [-0.87, 2.6, 0.24], "O240": [-0.72, 0.7, -2.59], "O223": [0.53, -3.17, -0.69], "Si179": [-1.05, 2.56, 1.86], "Si137": [-0.93, -3.23, -0.02], "Si160": [1.06, -2.47, -2.03], "O195": [-0.17, -1.87, -2.87], "O247": [0.68, 2.83, -1.87], "Si116": [-1.34, -0.77, -3.1], "Si180": [2.64, 1.69, 1.54], "Si112": [1.34, -1.64, 2.9], "Si177": [-0.48, 0.67, 3.84]}}, "change of HSE06's formation energy in a cell of twice the area, eV": -0.02}, {"charge": "−1", "formation_energy_eV": {"HSE06": 1.8, "HISS": 2.44, "r²SCAN": 0.9}, "in_HSE06": {"net_spin_moment_mu_B": 0, "atoms": [{"atom": "La265", "bonds_angstrom": {"O192": 2.214, "O238": 2.228, "N20": 2.336, "O231": 2.409, "O228": 2.693, "O204": 2.769, "O240": 2.866}, "iao_charge": 1.15}], "new_bonds_angstrom": {"N20–La265": 2.34, "Si187–O231": 1.9, "O192–La265": 2.21, "O204–La265": 2.77, "O228–La265": 2.69, "O231–La265": 2.41, "O238–La265": 2.23, "O240–La265": 2.87}, "largest_move_of_a_host_atom_angstrom": {"within 5 Å": 1.24, "beyond": 0.25}, "included_correction_for_periodic_images_eV": 0.08, "near_atoms_angstrom": {"La265": [0.0, 0.06, 0.12], "O192": [1.07, -1.4, 1.39], "O238": [1.75, 1.44, 0.21], "O231": [-1.58, -1.76, 0.12], "N20": [-0.21, 1.1, 2.2], "O204": [1.89, -1.1, -1.54], "O228": [-0.87, 2.61, 0.24], "O240": [-0.72, 0.71, -2.58], "Si179": [-1.0, 2.49, 1.89], "O223": [0.55, -3.21, -0.71], "Si160": [1.08, -2.46, -2.01], "Si137": [-0.91, -3.25, -0.02], "O195": [-0.14, -1.86, -2.88], "Si116": [-1.32, -0.77, -3.08], "Si180": [2.64, 1.69, 1.48], "O247": [0.67, 2.87, -1.88], "Si112": [1.34, -1.66, 2.91]}}, "change of HSE06's formation energy in a cell of twice the area, eV": -0.04, "higher_forms_without_the_electronic_search": {"r²SCAN": [{"eV_higher": 0.51, "net_spin_moment_mu_B": 0, "new_bonds_angstrom": {"N20–La265": 2.36, "Si160–O231": 1.77, "O192–La265": 2.23, "O204–La265": 2.68, "O228–La265": 2.71, "O231–La265": 2.33, "O238–La265": 2.2, "O240–La265": 2.85}}]}}], "to_add_to_HSE06's_formation_energies_eV": {"with Si from amorphous SiO₂ that is in equilibrium with the element O": -8.58}, "charges_tried_and_not_held": {"HSE06": {"+1": "the charge or a change of bonds went elsewhere in the stack"}, "r²SCAN": {"0": "a hole lay in the stack's own filled states, wholly or in part"}}, "agreement_of_the_functionals": {"formation_energies_of_one_sign": "2 of 2"}, "run_times": ["r²SCAN relaxation in our DFT code, 11 runs (264 atoms): 37 to 727 s each on 16 vCPUs (AMD EPYC).", "search of the defect's forms with the learned potential PET-MAD, 2 runs (264 atoms): 196 to 477 s each on 16 vCPUs (AMD EPYC, Intel Xeon).", "r²SCAN single point with a search for lower states in our DFT code, 2 runs (264 atoms): 89 to 113 s each on 16 vCPUs (AMD EPYC).", "r²SCAN rough single points on the proposed forms in our DFT code, 4 runs (264 atoms): 50 to 107 s each on 16 vCPUs (AMD EPYC).", "relaxations with a learned potential, and not DFT, 2 runs (264 atoms): 8 to 15 s each on one shared H100.", "HSE06 relaxation in our DFT code (264 atoms): 22 s on one H200.", "HSE06 single point with a search for lower states in our DFT code (264 atoms): 29 s on one H200.", "HSE06 relaxation in our DFT code, 7 runs (264 to 528 atoms): 16 to 65 s each on one H100.", "HSE06 single point with a search for lower states in our DFT code, 3 runs (264 atoms): 31 to 39 s each on one H100.", "HISS single point with a search for lower states in our DFT code, 2 runs (264 atoms): 48 to 62 s each on one H100.", "HISS single point with a search for lower states in our DFT code (264 atoms): 62 s on one H200.", "TASK single point with a search for lower states in our DFT code, 2 runs (264 atoms): 12 to 14 s each on one H100.", "TASK single point with a search for lower states in our DFT code (264 atoms): 92 s on 16 vCPUs (AMD EPYC).", "r²SCAN relaxation in our DFT code (264 atoms): 13 s on one H100.", "HSE06 relaxation in our DFT code (528 atoms): 490 s on 60 vCPUs (Intel Xeon)."]}